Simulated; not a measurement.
{"formula": "NaAcOBr2", "space_group": "P4/nmm", "property": "refractive index and optical absorption", "method": {"name": "r²SCAN+rVV10 by independent particles, moved to HSE06's gap, without excitons, local fields, phonons or spin–orbit coupling", "program": "dft", "known_error": "In our tests on 54 crystals with direct gaps over 1.2 eV, it missed the refractive index measured below the gap by 3% on average, while Abbe numbers were about a quarter too high, and absorption near the edge was often only half the measured."}, "notes": ["The remaining notes are on the crystal's structure and ground state.", "The gap in r²SCAN+rVV10 is typically 20 to 30% too narrow, by our tests.", "With spin–orbit coupling a gap in r²SCAN+rVV10 is usually too narrow, so it needn't be nearer the real one than the gap without."], "caution": "Some of these results are doubtful; see the notes after them.", "structure": {"origin_choice": 2, "cell": {"a": 4.228, "c": 13.939}, "sites": [["Na", "2c", 0.25, 0.25, 0.4056], ["Ac", "2c", 0.25, 0.25, 0.9084], ["O", "2a", 0.75, 0.25, 0], ["Br", "2c", 0.25, 0.25, 0.1996], ["Br", "2c", 0.25, 0.25, 0.6131]], "relaxed_in": "r²SCAN+rVV10", "starting_structure": "a calculated one from the Alexandria database"}, "values": {"refractive_index_at_long_wavelengths": 1.85, "electronic_permittivity": 3.44, "refractive_index_at_589_nm": 1.89, "refractive_index_at_589_nm_by_polarisation": {"across c": 1.9, "along c": 1.87}, "birefringence_at_long_wavelengths": 0.026, "birefringence_at_589_nm": 0.026, "abbe_number": 39, "onset_of_direct_absorption_at_1_per_μm_eV": 5.74, "onset_above_band_gap_eV": 0.22, "onset_of_direct_absorption_at_10_per_μm_eV": 6.54, "direct_absorption_at_589_nm_per_μm": 0, "efficiency_of_an_ideal_solar_cell_0.5_μm_thick_by_direct_absorption_percent": 0.0}, "ground_state": {"method": "r²SCAN+rVV10", "program": "dft", "energy_above_hull_meV_per_atom": 26, "magnetic_order": "none"}, "notes_on_the_results": {"notes": ["Every transition is moved up by 0.72 eV, which makes the least direct gap 5.52 eV, as in HSE06. That is also its band gap.", "The transition across r²SCAN+rVV10's least direct gap, at Γ, is forbidden or nearly so: its Kane energy 2|p|²/m is under 0.01 eV. The first transition at that point whose mean Kane energy is 1 eV or more lies 0.20 eV higher.", "The polarisations' onsets lie close together: their spread, from where one reaches 1 per μm to where all do, is 0.06 eV.", "Up to 13 eV, the mean ε₂, smoothed by 0.1 eV, has a peak of 7.7 at 9.1 eV.", "Spin–orbit coupling, which is left out, narrows the least direct gap by 0.18 eV, and may move the onsets by as much.", "The onsets share the error of HSE06's gap. In our tests on crystals other than halides to which it gave 4 to 6 eV, HSE06 missed 14 measured band gaps by 0.4 eV on average, nearly always too narrow, and 28 edges of absorption by as much, either way."]}, "run_times": {"this_property": ["HSE06 single point with band energies (10 atoms, 36 k-points, bands at 4 k-points): 17 s on 16 vCPUs (Intel Xeon).", "r²SCAN+rVV10 single point with independent-particle optics, 2 runs (10 atoms, 64 k-points): 31 s (1 k-point for the optics, 51 empty bands) and 4.0 min (70 empty bands, k·p interpolation between the k-points) on 4 vCPUs (Intel Xeon).", "Together these used 22 vCPU-minutes."]}}